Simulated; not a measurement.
{"formula": "Ba2Pt6GaP", "space_group": "R-3m", "property": "relaxed structure and formation energy", "method": {"name": "r²SCAN", "program": "our DFT code", "known_error": "On alloys and other crystals with few anions or none in our tests, it missed measured formation enthalpies by 0.05 eV per atom and volumes by 1.5% on average. Its competing phases and elements may have used any of our builds. Put on one zero, their energies agreed within 0.13 meV per atom in nine of ten, but about one magnetic run in fifty ended in another state."}, "notes": ["A learned potential took the relaxation's first steps, and DFT finished it. No distortion of lower symmetry was looked for, except any that an order of spins or orbitals brings, so the crystal may be unstable against one.", "The values with spin–orbit coupling rest on a further run, with no atom moved. All the others leave it out. In our tests on six compounds, our DFT code and VASP differed by 0.01 eV per atom on average in the coupling's effect on the formation energy.", "The hull is built from a list of measured and predicted phases of these elements, in the same method. Most of those were relaxed by a learned potential and then loosely by DFT, which in a few left the potential's cell as it was.", "In our tests the cohesive energies of 22 transition metals missed by 0.4 eV per atom on average, and a compound carries its elements' errors in proportion.", "The states at the Fermi level are averaged over about 0.1 eV.", "Our list of phases has no other structure of this formula, so none was compared."], "structure": {"cell": {"a": 6.523, "c": 17.174}, "sites": [["Ba", "6c", 0, 0, 0.2896], ["Pt", "18h", 0.139, 0.861, 0.1164], ["Ga", "3a", 0, 0, 0], ["P", "3b", 0, 0, 0.5]], "relaxed_in": "r²SCAN", "before_relaxation": {"source": "a calculated one from the Alexandria database", "space_group": "R-3m", "cell": {"a": 6.585, "c": 17.292}, "sites": [["Ba", "6c", 0, 0, 0.2898], ["Pt", "18h", 0.1389, 0.8611, 0.1169], ["Ga", "3a", 0, 0, 0], ["P", "3b", 0, 0, 0.5]]}}, "values": {"formation_energy_eV_per_atom": -0.863, "energy_above_hull_meV_per_atom": 19, "cohesive_energy_eV_per_atom": 5.3, "band_gap_eV": 0.0, "states_at_fermi_level_per_eV_per_atom": 0.39, "unenhanced_sommerfeld_coefficient_mJ_per_K2_per_mol_of_atoms": 0.92, "density_g_per_cm3": 12.17, "volume_Å3_per_atom": 21.09, "magnetic_order": "none", "formation_energy_with_spin_orbit_eV_per_atom": -0.816, "band_gap_with_spin_orbit_eV": 0.0, "states_at_fermi_level_with_spin_orbit_per_eV_per_atom": 0.43, "dimensions_of_bonding": 3, "is_polar": false, "nearest_neighbours_Å": {"Pt–P": 2.36, "Pt–Ga": 2.54, "Ba–Pt": 3.36}, "neighbours": {"Ba": "12 Pt (3 at 3.36, 6 at 3.51 and 3 at 3.52 Å), 1 P at 3.61 Å, 3 Ga at 3.84 Å and 3 Ba at 4.05 Å [3 more P at 4.32 Å]", "Pt": "1 P at 2.36 Å, 1 Ga at 2.54 Å, 4 Pt (2 at 2.72 and 2 at 2.79 Å) and 4 Ba (1 at 3.36, 2 at 3.51 and 1 at 3.52 Å)", "Ga": "6 Pt at 2.54 Å and 6 Ba at 3.84 Å [icosahedron]", "P": "6 Pt at 2.36 Å and 2 Ba at 3.61 Å [PPt₆Ba₂ cube]"}, "lowest_mixture_of_other_formulas": [{"formula": "Ba3Pt11Ga4", "space_group": "C2/m", "share_of_atoms": 0.45, "formation_energy_eV_per_atom": -0.824, "structure_is_from": "our own calculations"}, {"formula": "BaPt2P", "space_group": "I4_1/amd", "share_of_atoms": 0.325, "formation_energy_eV_per_atom": -1.05, "structure_is_from": "Alexandria"}, {"formula": "Ba2Pt8P", "space_group": "Amm2", "share_of_atoms": 0.206, "formation_energy_eV_per_atom": -0.745, "structure_is_by_analogy": true}, {"formula": "BaPt2", "space_group": "Fd-3m", "share_of_atoms": 0.019, "formation_energy_eV_per_atom": -0.863, "structure_is_from": "the Materials Project"}], "energy_above_that_mixture_meV_per_atom": 19}, "notes_on_the_results": {"notes": ["The formation energy is relative to bcc Ba, fcc Pt, α-Ga and black P (measured enthalpies usually start from red P or else from white P, which lies higher).", "No lower state came from starting with parallel spins."]}, "run_times": {"relaxation_and_ground_state": ["The learned potential PET-MAD, first guess at the structure, which DFT may not use (10 atoms): 11 s on 4 vCPUs (AMD EPYC).", "Our DFT code, r²SCAN single point, 5 runs (10 atoms): from 11 s (196 k-points, light settings) to 19 s (196 k-points, spin-polarised, light settings) on 4 vCPUs (AMD EPYC), summing to 80 s.", "Our DFT code, r²SCAN relaxation (10 atoms, 6×6×6 k-mesh, 5 steps): 12 s on 16 vCPUs (AMD EPYC).", "Our DFT code, r²SCAN single point with band energies (10 atoms, 6×6×6 k-mesh, bands at 111 k-points): 12 s on 16 vCPUs (AMD EPYC).", "Our DFT code, r²SCAN single point with density of states (10 atoms, 108 k-points, 864-point k-mesh for the density of states): 12 s on 16 vCPUs (AMD EPYC).", "Our DFT code, r²SCAN+SOC single point with density of states (10 atoms, 108 k-points, 864-point k-mesh for the density of states): 24 s on 16 vCPUs (AMD EPYC).", "Together these used 22 vCPU-minutes."]}}